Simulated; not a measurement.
{"formula": "Ag8Au2Zn", "space_group": "C2/m", "property": "electric field gradients and quadrupole couplings", "method": {"name": "r²SCAN", "program": "dft", "known_error": "These runs use's own PAW data, which differ from the ground state's."}, "notes": ["The gradients are for atoms at rest. Vzz is the tensor's principal value of largest size. A coupling is the size of eQVzz/h, for the isotope's tabulated quadrupole moment Q (Stone, IAEA, INDC(NDS)-0833, 2021). A site's number counts its element's sites in the structure's order.", "Spin–orbit coupling is left out, which can move the gradients at and beside Au. In our tests it moved some heavy elements' by next to nothing, and Bi's in Bi₂Se₃ by over half."], "caution": "Some of these results are doubtful; see the notes after them.", "values": {"sites": {"Ag1": {"Vzz_1e21_V_per_m2": 1.81, "asymmetry": 0.52}, "Ag2": {"Vzz_1e21_V_per_m2": 2.09, "asymmetry": 0.07}, "Ag3": {"Vzz_1e21_V_per_m2": -0.93, "asymmetry": 0.04}, "Ag4": {"Vzz_1e21_V_per_m2": -1.71, "asymmetry": 0.24}, "Au": {"Vzz_1e21_V_per_m2": -1.95, "asymmetry": 0.89, "Vzz_axis": "at 48° to its shortest bond (to Ag)", "isotope": "197Au", "quadrupole_coupling_size_MHz": 25.8, "highest_NQR_line_MHz": 14.5}, "Zn": {"Vzz_1e21_V_per_m2": null}}}, "structure": {"cell": {"a": 14.7, "b": 4.102, "c": 6.432, "beta": 104.97}, "sites": [["Ag", "4i", 0.0893, 0, 0.4479], ["Ag", "4i", 0.1798, 0, 0.9099], ["Ag", "4i", 0.3657, 0, 0.8218], ["Ag", "4i", 0.4552, 0, 0.2685], ["Au", "4i", 0.2741, 0, 0.3631], ["Zn", "2a", 0, 0, 0]], "relaxed_in": "r²SCAN", "starting_structure": "a calculated one from the Alexandria database"}, "ground_state": {"method": "r²SCAN", "program": "dft", "energy_above_hull_meV_per_atom": 31, "magnetic_order": "none"}, "notes_on_the_results": {"notes": ["In 10²¹ V/m², Vzz comes out as −0.19 (asymmetry 0.65) at Zn. That isn't given as a value, since it changes much with the k-points.", "At Au, a coarser mesh of k-points changes the gradient by 18%.", "By Löwdin's projections in the DFT code, Au's d orbitals hold 9.81 electrons, and dxy + dx²−y² − (dxz + dyz)/2 − dz² is 0.00, with z along the axis of Vzz. These counts move charge from anions to cations, so they compare only between sites with like neighbours, and to about 0.03 electron. A positive imbalance makes Vzz more positive, but uneven p orbitals, which aren't counted, often outweigh it.", "The gradient at Au is less sure than the known error says. Those of linear gold(I) were 11 to 38% too small, and those of square-planar gold(III) up to 1.9 mm/s off, most of all where the measured one is near zero.", "At Ag1, Ag2, Ag3 and Ag4, a coarser mesh of k-points may change the gradient by up to a quarter, or by 0.04 × 10²¹ V/m² where it is small.", "Where the asymmetry is near 1, Vzz's sign and axis say little."]}, "run_times": {"this_property": ["r²SCAN single point with electric field gradients (11 atoms, 1,080 k-points): 35 s on 16 vCPUs (Intel Xeon).", "r²SCAN single point with electric field gradients on a coarser k-mesh as a check (11 atoms, 540 k-points): 28 s on 4 vCPUs (Intel Xeon).", "r²SCAN single point (11 atoms, 540 k-points): 24 s on 16 vCPUs (AMD EPYC).", "Together these used 18 vCPU-minutes."]}}